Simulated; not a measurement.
{"formula": "YPdBi", "space_group": "F-43m", "property": "a calculation that gave no result", "of": {"calculation": "band gap's change with temperature"}, "method": {"name": "the non-adiabatic theory of Allen, Heine and Cardona, with r²SCAN's electrons and harmonic phonons from displaced atoms in a supercell", "program": "dft"}, "notes": ["The remaining notes are on the crystal's structure and ground state.", "The ground state's two gaps alone don't show whether spin–orbit coupling has inverted the bands.", "Without spin–orbit coupling, the gap in r²SCAN of a compound of Pb, Bi or Po can be far wider than the real one, as it is in PbTe and Bi₂Te₃.", "With spin–orbit coupling a gap in r²SCAN is usually too narrow, unless the bands are inverted, so it needn't be nearer the real one than the gap without."], "structure": {"cell": {"a": 6.686}, "sites": [["Y", "4a", 0, 0, 0], ["Pd", "4c", 0.25, 0.25, 0.25], ["Bi", "4b", 0.5, 0.5, 0.5]], "relaxed_in": "r²SCAN", "starting_structure": "a calculated one from the Materials Project"}, "ground_state": {"method": "r²SCAN", "program": "dft", "energy_above_hull_meV_per_atom": 0, "magnetic_order": "none"}, "notes_on_the_results": {"notes": ["The long polar waves need the crystal's Born charges, which couldn't be had. In r²SCAN the least direct gap is under our limit of 0.3 eV, below which the response to a field may not be converged."]}, "run_times": {"this_calculation": ["r²SCAN single point, 8 runs (3 atoms, 8×8×8 k-mesh): 5 to 7 s each on 4 vCPUs (AMD EPYC), summing to 46 s.", "r²SCAN DFPT permittivity and Born charges with their ground state (3 atoms, 8×8×8 k-mesh, 13×13×13 k-mesh for the density and further k-points of its own for the field's response): 25 s on 4 vCPUs (AMD EPYC).", "The learned potential PET-OMAD, relaxation, and quasi-harmonic phonons in supercells (3-atom unit cell): 34 s on 4 vCPUs (AMD EPYC).", "r²SCAN single point with band energies, 7 runs (3 atoms): from 5 s to 8 s (both of those: 7×7×7 k-mesh, bands at 68 k-points) on 4 vCPUs (AMD EPYC), summing to 49 s.", "The learned potential PET-MAD, relaxation, and quasi-harmonic phonons in supercells (3-atom unit cell): 34 s on 4 vCPUs (AMD EPYC).", "Together these used 13 vCPU-minutes."]}}